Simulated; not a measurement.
{"formula": "GaH4Br", "space_group": "P1", "property": "Bader charges", "method": {"name": "r²SCAN+rVV10, with Bader's analysis of the density", "program": "our DFT code", "known_error": "In our tests on over 100 crystals, our DFT code's and VASP's mean charges of an element differed by 0.01 e in the median, and by about 0.3 e at most, in perchlorates, where our DFT code's match a calculation with all the electrons."}, "notes": ["Sites are numbered by element in the order of the structure's list, and are given only where an element's atoms differ by 0.05 e or more.", "A Bader charge is not an oxidation state: in a salt it's usually smaller, and in an alloy it also counts how the atoms share the space.", "Our own script averages the atoms' charges, and gives any maximum of the density on a bond between two like atoms of a non-metal or metalloid to those atoms.", "The remaining notes are on the crystal's structure and ground state.", "The gap in r²SCAN+rVV10 is typically 20 to 30% too narrow, by our tests."], "caution": "The crystal's structure or ground state is in some doubt; see the notes after the results.", "structure": {"cell": {"a": 3.874, "b": 3.775, "c": 7.128, "alpha": 90.23, "beta": 91.95, "gamma": 89.9}, "sites": [["Ga", "1a", 0, 0, 0], ["H", "1a", -0.001, 0.0721, 0.5127], ["H", "1a", 0.1368, 0.9352, 0.5066], ["H", "1a", 0.5824, 0.5158, 0.3736], ["H", "1a", 0.5235, 0.4991, 0.2731], ["Br", "1a", 0.5867, 0.5023, 0.82]], "relaxed_in": "r²SCAN+rVV10", "starting_structure": "a calculated one from the Alexandria database"}, "values": {"mean_charges_e": {"Ga": 0.65, "H": -0.01, "Br": -0.62}, "charges_of_unlike_sites_e": {"H1": -0.01, "H2": 0.0, "H3": 0.02, "H4": -0.03}, "mean_basin_volumes_Å3": {"Ga": 28.1, "H": 9.8, "Br": 35.9}}, "ground_state": {"method": "r²SCAN+rVV10", "program": "our DFT code", "energy_above_hull_meV_per_atom": 89, "magnetic_order": "none"}, "notes_on_the_results": {"notes": ["The remaining notes are on the crystal's structure and ground state.", "The crystal's relaxation moved far from the starting structure."]}, "run_times": {"this_property": ["Our DFT code, r²SCAN+rVV10 single point with Bader charges (6 atoms, 360 k-points): 8 s on 16 vCPUs (Intel Xeon)."]}}